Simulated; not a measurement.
{"formula": "CrB", "space_group": "Cmcm", "property": "relaxed structure and ground state", "method": {"name": "optB88-vdW", "program": "VASP 6.6.1", "in_general": "The crystal is relaxed with density functional theory in VASP, a plane-wave PAW code, using optB88-vdW, a nonlocal van der Waals functional, with spin. DFT starts from a learned potential's guess (PET-MAD or PET-OMat) where that lies near the starting structure, and from the starting structure too where the guess goes far. A few collinear magnetic orders are tried wherever a moment survives, and the relaxation keeps the starting symmetry unless such an order lowers it. All this is at 0 K, for perfectly ordered crystals, without zero-point energy, spin–orbit coupling or a Hubbard U. VASP gives the energies, forces and stresses, and our own optimiser moves the atoms and the cell, with the stress corrected for the finite cutoff."}, "values": {"volume_Å3_per_atom": 8.37, "density_g_per_cm3": 6.23, "formation_energy_eV_per_atom": -0.471, "band_gap_eV": 0.0, "magnetic_order": "none"}, "structure": {"cell": {"a": 2.931, "b": 7.842, "c": 2.912}, "sites": [["Cr", "4c", 0, 0.1459, 0.25], ["B", "4c", 0, 0.4357, 0.25]], "relaxed_in": "optB88-vdW", "starting_structure": "a measured one from the Crystallography Open Database", "before_relaxation": {"space_group": "Cmcm", "cell": {"a": 2.969, "b": 7.858, "c": 2.932}, "sites": [["Cr", "4c", 0, 0.1445, 0.25], ["B", "4c", 0, 0.435, 0.25]]}}, "measured": ["Measured at an unlisted temperature: a = 2.969 Å, b = 7.858 Å and c = 2.932 Å (Wyckoff, Crystal Structures, volume 1, 1963; COD 9008948). The relaxed volume is 2.1% smaller. In the measured cell, the relaxed fractional coordinates put every atom within 0.02 Å of its measured place."], "notes_on_the_results": {"notes": ["Relaxed CrB: space group Cmcm, 4 atoms in the primitive cell, 8.37 Å³ per atom, 6.23 g/cm³", "Neighbours: Cr has 7 B (4 at 2.16, 2 at 2.21 and 1 at 2.27 Å) and 10 Cr at 2.63 to 2.93 Å. B has 2 B at 1.77 Å (111° apart) and 7 Cr (4 at 2.16, 2 at 2.21 and 1 at 2.27 Å).", "Formation energy: −0.471 eV per atom, from antiferromagnetic bcc Cr (space group Im-3m) and α-rhombohedral B (space group R-3m).", "Magnetism: no moments. No lower state came from starting with parallel or opposed spins.", "Band gap (optB88-vdW): none, so it is a metal. The density of states at the Fermi level, averaged over about 0.1 eV, is 0.69 per eV per atom."]}, "run_times": {"this_calculation": ["VASP, optB88-vdW single point, 21 runs (light settings): from 18 s (4 atoms, 768 k-points) to 3.4 min (8 atoms, 378 k-points, spin-polarised) on 16 vCPUs, summing to 22 min.", "The learned potential PET-OMat, finite-difference Hessian to precondition DFT's relaxation, 2 runs (4 atoms): 8 s each on 4 vCPUs (Intel Xeon).", "VASP, optB88-vdW relaxation, 2 runs (4 atoms, 3 steps): 48 s (576 k-points) and 2.9 min (3,234 k-points) on 16 vCPUs.", "VASP, optB88-vdW single point with band energies (4 atoms, 1,350 k-points, bands at 550 k-points): 62 s on 16 vCPUs (Intel Xeon).", "Together these used 7.0 vCPU-hours."]}}